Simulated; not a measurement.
{"formula": "NiAl2TeO6", "space_group": "C2/c", "property": "refractive index and optical absorption", "method": {"name": "r²SCAN+U by independent particles, moved to HSE06's gap, without excitons, local fields, phonons or spin–orbit coupling", "program": "dft", "known_error": "We have no test on magnets, and in our tests on 54 other crystals with direct gaps over 1.2 eV, it missed the refractive index measured below the gap by 3% on average."}, "notes": ["In a magnet one shift for all transitions is crude, and those within an ion's own shell, which colour many such crystals, are missing. If p, d or f levels of Te form a band edge, spin–orbit coupling mixes them, which can brighten a weak or forbidden transition, though not one that parity forbids, and can shrink the spread between polarisations.", "The onsets share the error of HSE06's gap. In our tests on 44 magnetic insulators of 3d metals, HSE06 missed the measured gap, mostly an edge of absorption, by 0.7 eV on average, and was usually too wide.", "The remaining notes are on the crystal's structure and ground state.", "In our tests on oxides of divalent Mn or Ni, the gap in r²SCAN with a U was mostly too narrow, by up to 1.8 eV.", "r²SCAN+U can choose the wrong magnetic order, or give one to a crystal that really has none."], "caution": "The crystal's structure or ground state is in some doubt; see the notes after the results.", "structure": {"cell": {"a": 10.09, "b": 8.578, "c": 5.442, "beta": 104.08}, "sites": [["Ni", "4e", 0, 0.0906, 0.25], ["Al", "8f", 0.2089, 0.4047, 0.2636], ["Te", "4e", 0, 0.7178, 0.25], ["O", "8f", 0.105, 0.1083, 0.6447], ["O", "8f", 0.1196, 0.2391, 0.1136], ["O", "8f", 0.1641, 0.4447, 0.5443]], "relaxed_in": "r²SCAN+U (U = 2.4 eV on Ni)", "starting_structure": "a calculated one from the Alexandria database"}, "values": {"refractive_index_at_long_wavelengths": 1.97, "electronic_permittivity": 3.89, "refractive_index_at_589_nm": 2.02, "refractive_index_at_589_nm_by_polarisation": {"along b": 1.97, "perpendicular to the bc plane": 2.01, "along c": 2.07}, "birefringence_at_long_wavelengths": 0.086, "birefringence_at_589_nm": 0.095, "abbe_number": 29, "onset_of_direct_absorption_at_1_per_μm_eV": 3.98, "onset_above_band_gap_eV": 0.08, "onset_of_direct_absorption_at_10_per_μm_eV": 5.05, "direct_absorption_at_589_nm_per_μm": 0, "efficiency_of_an_ideal_solar_cell_0.5_μm_thick_by_direct_absorption_percent": 0.0}, "ground_state": {"method": "r²SCAN+U", "program": "dft", "energy_above_hull_meV_per_atom": 70, "magnetic_order": "antiferromagnetic", "kind_of_order_is_decided_in_this_method": false}, "notes_on_the_results": {"notes": ["Every transition is moved up by 0.89 eV, which makes the least direct gap 3.96 eV, as in HSE06. The band gap in HSE06 is 3.90 eV, and without phonons nothing is absorbed between the two.", "The transition across r²SCAN+U's least direct gap is weak: its Kane energy 2|p|²/m is 0.19 eV, as a mean over polarisations. The first transition at that point whose mean Kane energy is 1 eV or more lies 1.74 eV higher.", "Some polarisation reaches 1 per μm at 3.96 eV, and at 4.68 eV all of them do, a spread of 0.71 eV. The first polarisation lies nearly perpendicular to the bc plane and the last along b, 90° apart.", "Up to 11 eV, the mean ε₂, smoothed by 0.1 eV, has peaks of 6.2 at 7.0 eV and 3.0 at 9.4 eV.", "The remaining notes are on the crystal's structure and ground state.", "The magnetic order is undecided, since the lowest states are too close to rank with confidence."]}, "run_times": {"this_property": ["HSE06 single point with band energies (40 atoms, 16 k-points, bands at 4 k-points, spin-polarised): 72 s on 16 vCPUs (AMD EPYC).", "r²SCAN+U single point with independent-particle optics (40 atoms, 90 k-points, 45-point k-mesh for the optics, 277 bands, k·p interpolation between the k-points, spin-polarised): 2.0 min on 16 vCPUs (AMD EPYC).", "r²SCAN+U single point with independent-particle optics (40 atoms, 90 k-points, 1 k-point for the optics, 79 empty bands, spin-polarised): 1.9 min on 16 vCPUs (AMD EPYC).", "Together these used 82 vCPU-minutes."]}}